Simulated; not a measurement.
{"formula": "In2AlAsSe3", "space_group": "Cm", "property": "dielectric response", "method": {"name": "r²SCAN perturbation theory for the field, and r²SCAN+rVV10 finite displacements for the vibrations, at 0 K", "program": "dft", "known_error": "In our tests against measurements, in r²SCAN, electronic permittivities of main-group and closed-shell compounds were typically 4% too high (65 crystals), and static ones under 20 were 4% off (85, mostly measured at room temperature)."}, "notes": ["In our tests on crystals that have gaps under 1.5 eV and no Pb or Bi, the electronic permittivity was up to 40% off.", "The indices and the reflectance, at normal incidence, hold well below the gap and above the vibrations, and the polarisability is by Clausius and Mossotti's relation. A single permittivity is a mean over directions, and the single index and the reflectance follow from the mean electronic permittivity. The principal indices are listed lowest first, and the birefringence is their spread.", "Tensors have x along a and y in the plane of a and b, and a Born tensor is that of the atom at its site's listed position, with a row for each direction of the field. An element's sites are numbered in the structure's order.", "The listed frequencies are harmonic, at Γ and transverse, with each degenerate set given once. Stability away from Γ wasn't calculated.", "The static permittivity is for a cell that keeps its shape, so it leaves out any part from a piezoelectric strain."], "caution": "Some of these results are doubtful; see the notes after them.", "values": {"static_permittivity": 10.9, "electronic_permittivity": 7.31, "ionic_permittivity": 3.59, "refractive_index": 2.7, "principal_refractive_indices": [2.667, 2.7, 2.744], "birefringence": 0.077, "reflectance_below_the_gap": 0.212, "electronic_polarisability_Å3_per_formula_unit": 30.8, "static_permittivity_tensor": [[10.1, 0, -0.18], [0, 12.6, 0], [-0.18, 0, 9.91]], "electronic_permittivity_tensor": [[7.16, 0, -0.13], [0, 7.29, 0], [-0.13, 0, 7.48]], "born_charges_e": [{"site": "In1", "mean": 2.68, "tensor": [[2.5, 0, -0.64], [0, 2.75, 0], [0.45, 0, 2.79]]}, {"site": "In2", "mean": 2.69, "tensor": [[3.05, 0, 0.02], [0, 2.8, 0], [-0.21, 0, 2.21]]}, {"site": "Al", "mean": 2.34, "tensor": [[2.08, 0, 0.72], [0, 2.53, 0], [-0.61, 0, 2.4]]}, {"site": "As", "mean": -1.9, "tensor": [[-1.61, 0, -0.02], [0, -2.27, 0], [0.03, 0, -1.81]]}, {"site": "Se1", "mean": -1.79, "tensor": [[-2.76, 0, -0.02], [0, -0.95, 0], [0.42, 0, -1.67]]}, {"site": "Se2", "mean": -2.07, "tensor": [[-0.98, 0, 0.38], [0, -2.43, 0], [0.42, 0, -2.79]]}, {"site": "Se3", "mean": -1.95, "tensor": [[-2.28, 0, -0.43], [0, -2.43, 0], [-0.51, 0, -1.13]]}], "infrared_active_frequencies_cm-1": [42, 49, 51, 76, 81, 104, 135, 170, 178, 181, 186, 205, 220, 225, 236, 322, 328, 417], "permittivity_that_each_adds": [0.52, 0.08, 0.27, 0.0, 0.02, 0.36, 0.11, 0.5, 0.11, 0.09, 0.24, 0.35, 0.02, 0.12, 0.17, 0.24, 0.26, 0.14], "other_optical_frequencies_cm-1": [], "highest_polar_longitudinal_frequency_cm-1": 429}, "structure": {"cell": {"a": 13.566, "b": 4.05, "c": 7.021, "beta": 99.1}, "sites": [["In", "2a", 0, 0, 0], ["In", "2a", 0.2593, 0, 0.727], ["Al", "2a", 0.4927, 0, 0.4939], ["As", "2a", 0.0625, 0, 0.6678], ["Se", "2a", 0.3204, 0, 0.4061], ["Se", "2a", 0.5778, 0, 0.211], ["Se", "2a", 0.8061, 0, 0.9679]], "relaxed_in": "r²SCAN+rVV10", "starting_structure": "a calculated one, made by putting other elements into a structure from the Materials Project or the Crystallography Open Database and relaxing it with the learned potential PET-OMat"}, "ground_state": {"method": "r²SCAN+rVV10", "program": "dft", "energy_above_hull_meV_per_atom": 34, "magnetic_order": "none"}, "notes_on_the_results": {"notes": ["The least direct gap is only 0.92 eV in r²SCAN+rVV10, whose gaps are usually too narrow, so the electronic permittivity and the figures that grow with it may be too large. In our tests r²SCAN's ε∞ was 7% above measurement in GaAs, but 29% in Cu₂O, whose band edge has d states.", "Of the 3.59 that the ions add to the mean permittivity, 0.52 comes from the vibration at 42 cm⁻¹ (kinetic energy 73% Se and 20% In), 0.50 from that at 170 cm⁻¹ (66% Se and 34% In) and 0.36 from that at 104 cm⁻¹ (59% Se and 28% In). The polar vibrations' mean frequency, weighted by what each adds and taken over inverse squares, is 83 cm⁻¹.", "The lowest optical vibration's kinetic energy is 73% Se and 20% In, and the highest one's 83% Al and 14% Se.", "The remaining notes are on the crystal's structure and ground state.", "At its size, the gap in r²SCAN+rVV10 is typically 20 to 40% too narrow, by our tests, and can be under half the real one."]}, "run_times": {"this_property": ["r²SCAN+rVV10 finite-difference Γ-point phonons with their ground state (7 atoms, 128 k-points): 3.5 min on 16 vCPUs (Intel Xeon).", "r²SCAN DFPT permittivity and Born charges with their ground state (7 atoms, 128 k-points, further k-points of its own for the field's response): 8.3 min on 4 vCPUs (Intel Xeon Platinum 8488C).", "Together these used 89 vCPU-minutes."]}}